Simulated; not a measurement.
{"what": "One Xe atom of 6.8 eV hits bare Pt(111), at 30° from the normal, as an ion from a plasma would", "aimed_at": "point 17 of an evenly scattered sequence, travelling at 124° from the x axis", "series": "Other records change one of the energy, the projectile, the angle, the aim and the surface.", "method": "Born–Oppenheimer dynamics on r²SCAN forces from plane-wave PAW DFT in VASP, at a cutoff of 400 eV, with the PAW files Pt and Xe_GW, the Γ point, Gaussian smearing of 0.2 eV and no dipole correction. Our script moved the atoms by velocity Verlet, with a varying time step. The slab was relaxed in r²SCAN, to forces of 0.02 eV/Å, and starts at rest, with no thermal or zero-point motion. The Xe arrives as a neutral atom with 6.8 eV far from the surface, and stands for an ion that has been neutralised on its way in. The atoms at the slab's back are on weak springs, with friction and a mass of at least 16 daltons, so that they take up the shock as a deep solid would. Atoms over 5.5 Å to the side of the first contact have a weaker friction, which takes up what would have spread sideways, unless the projectile has touched them or they're off their sites. Spin-polarised states are tried as atoms come loose, but only for H and for those with two or more unpaired electrons when free, and not always for fast ones, which can be taken out from 1 Å beyond a bond's length. If a trial's state is lower, and the atom or group that gains the moment is loose, that gets the difference back as motion, having been pulled back by too high a state. Otherwise the difference is lost. Whatever comes clear of the slab is taken out of the cell, and its energy is corrected for the rest of its way by calculating it and the slab apart. The run ends 60 fs after the last atom had 1 eV or was on its way out, or at a limit of time or steps. It goes on for up to 510 fs after the hardest collision while a halogen, or a projectile heavier than He, is driven in and most of the energy is potential, since it may then rebound. If a bond has changed, an atom other than H is over 2 Å from its place, or the slab has gained or lost an atom, it's then relaxed with its back held, which is a sudden quench.", "surface": "The slab was cut from the bulk crystal, with 5 atomic layers. The lowest 2 are held at the bulk's places. For this impact it was repeated sideways, to 2.33 times the area. The cell is Pt₁₄₀, over 187 Å², and 9.0 Å thick. Here only 28 atoms count as its back, and the rest are free.", "known_errors": "This is one trajectory, and no yield or mean. The first collision changes smoothly with the aim and the energy, but what leaves and what damage stays can change wholly with a shift of a few tenths of an Å, as a real surface's vibrations would bring. The surface is undamaged, where one under a plasma is soon disordered. The electrons stay in their ground state, so an ion's neutralisation energy and any heating of the electrons are left out. The usual cells' sizes and frictions were tested with the learned potential NEP89 and a ZBL repulsion, on 780 impacts of Ar at 25 to 75 eV on 13 surfaces, against cells of about 800 to 1,500 atoms, which for the amorphous ones were wider but no deeper. The projectile's fate was the same in 97%, and the energy that it kept differed by a mean 0.4% of the impact's. Where either cell lost an atom off its top, both lost as many in about 70%. The counts of broken bonds differed by 28% of their mean. In r²SCAN this method passed our check against measured scattering and trapping of noble gases on Pt and W, which doesn't test damage or sputtering. For Xe of 4 to 14 eV on Pt(111), the 89 of 96 trajectories that left at the measured angles lost a mean 47% of their energy, against 53% measured at 800 K (Rettner, Barker and Bethune, Phys. Rev. Lett. 67, 2183 (1991), read off a later replot). Their mean error was 11% of the loss, and 34% of its larger changes, of which 94% had the right sign. That met the mark that we had set beforehand. Of He atoms of 8, 15 and 25 eV on W(100), in a narrower cell of 64 atoms with the c(2×2) reconstruction, 0 of 32, 4 of 32, 9 of 32 weren't reflected, which a thin slab and a short run overstate, against 1%, 6%, 20% measured (van Gorkum and Kornelsen, Radiat. Eff. 52, 25 (1980)). That met the mark that we had set beforehand.", "depths": "Depths count down from the host's top, which is the highest atom of its own elements in the slab at rest, outside any loose molecule, and are negative above that. Bonds are judged by distance.", "first_atoms_near_the_line_of_flight_in_r²SCAN": [{"atom": "Pt", "depth_Å": 0.0, "off_the_line_by_Å": 0.85, "bonded_to": "9 Pt", "its_shortest_bond_Å": 2.77, "Bader_charge_e": -0.05}, {"atom": "Pt", "depth_Å": 0.0, "off_the_line_by_Å": 1.93, "bonded_to": "9 Pt", "its_shortest_bond_Å": 2.77, "Bader_charge_e": -0.05}, {"atom": "Pt", "depth_Å": 2.33, "off_the_line_by_Å": 1.88, "bonded_to": "12 Pt", "its_shortest_bond_Å": 2.77, "Bader_charge_e": 0.04}, {"atom": "Pt", "depth_Å": 2.33, "off_the_line_by_Å": 0.8, "bonded_to": "12 Pt", "its_shortest_bond_Å": 2.78, "Bader_charge_e": 0.04}], "outcome_in_r²SCAN": "The Xe is reflected, and keeps 2.48 eV (36.4% of its energy). Nothing else leaves within 377 fs. No bond is left broken or new.", "the_trajectory_in_r²SCAN": {"fs": 377, "steps": 72, "the_projectile's_greatest_depth_Å": -1.63, "its_closest_approaches_Å": {"Pt": 2.17}, "what_came_clear": [{"what": "Xe", "through": "the top", "clear_after_fs": 317, "kinetic_energy_far_away_eV": 2.48, "degrees_from_the_normal": 36, "turned_by_degrees": 116, "cost_of_the_rest_of_its_way_when_taken_out_eV": 0.04}], "greatest_kinetic_energy_of_one_of_the_slab's_atoms_eV": {"Pt": {"in_the_trajectory": 1.84, "from_a_head-on_collision_of_two_free_atoms": 6.54}}, "where_the_energy_is_at_the_end_eV": {"the_motion_of_all_that_left": 2.48, "the_motion_of_all_that_stayed": 2.26, "potential_energy": 1.27, "taken_up_by_friction": 0.78, "lost_by_the_total's_error": 0.01}, "some_steps": {"columns": ["fs", "the projectile's depth, Å", "its kinetic energy, eV", "its nearest atom, Å", "the slab's kinetic energy, eV", "the potential energy, eV"], "rows": [[1.3, -4.41, 6.86, "Pt 4.43", 0.0, -0.06], [24.0, -3.78, 6.91, "Pt 3.80", 0.0, -0.11], [44.4, -3.21, 6.92, "Pt 3.27", 0.0, -0.12], [64.9, -2.65, 6.64, "Pt 2.79", 0.0, 0.16], [86.4, -2.1, 5.33, "Pt 2.43", 0.05, 1.41], [118.6, -1.64, 1.45, "Pt 2.17", 1.48, 3.88], [160.5, -1.97, 2.16, "Pt 2.83", 1.95, 2.68], [196.5, -2.52, 2.58, "Pt 3.25", 1.77, 2.42], [232.5, -3.1, 2.62, "Pt 3.74", 1.21, 2.85], [268.5, -3.68, 2.57, "Pt 4.17", 1.3, 2.68], [304.5, -4.25, 2.53, "Pt 4.63", 1.63, 2.24], [346.5, null, null, null, 2.11, 1.59]]}}, "the_hardest_collision": {"about": "The step with the greatest force on the projectile, before anything had left. Its potential energy counts from the slab at rest and the projectile far away, and is a single point in each method on r²SCAN's structures. ", "fs": 118.6, "depth_Å": -1.64, "nearest_atom": "Pt", "distance_Å": 2.17, "r²SCAN_force_eV_per_Å": 11.7, "the_projectile's_kinetic_energy_eV": 1.45, "potential_energy_eV": {"r²SCAN": 3.88, "r²SCAN+rVV10": 3.53, "PBEsol": 3.16, "RPBE": 4.84}, "the_methods'_spread": "1.68 eV, which is 25% of the impact's energy"}, "starting_structure": {"about": "36 atoms at and beneath the first contact, relaxed in r²SCAN. All places are in Cartesian Å, with x and y from the aim, and z from the host's top. The line of flight crosses x = y = 0 at z = 2.00.", "cell": [[14.422, 2.776, 0.0], [-9.615, 11.102, 0.0], [0.0, 0.0, 23.0]], "atoms": ["Pt 0.98 -0.77 0.00", "Pt -1.42 0.61 0.00", "Pt 0.98 -3.55 0.00", "Pt 3.39 -2.16 0.00", "Pt -1.42 3.39 0.00", "Pt -3.83 2.00 0.00", "Pt 3.38 3.39 0.00", "Pt -3.83 -3.55 0.00", "Pt 3.38 -4.94 0.00", "Pt -1.42 -2.16 0.00", "Pt 0.98 2.00 0.00", "Pt 3.38 0.61 0.00", "Pt -3.83 -0.77 0.00", "Pt -1.42 -4.93 0.00", "Pt 0.98 4.78 0.00", "Pt 5.79 -0.77 0.00", "Pt 0.98 -6.33 0.00", "Pt 0.18 0.62 -2.33", "Pt 0.18 -2.16 -2.33", "Pt 2.58 -0.77 -2.33", "Pt -2.22 -0.77 -2.33", "Pt 2.58 2.00 -2.33", "Pt -2.22 2.01 -2.33", "Pt 2.58 -3.55 -2.33", "Pt 0.18 3.39 -2.33", "Pt -2.22 -3.55 -2.33", "Pt 0.18 -4.94 -2.33", "Pt 4.99 0.62 -2.33", "Pt 4.99 -2.16 -2.33", "Pt -4.63 0.62 -2.33", "Pt -4.63 -2.16 -2.33", "Pt -0.62 -0.77 -4.62", "Pt 1.78 0.62 -4.62", "Pt 1.78 -2.16 -4.62", "Pt -0.62 2.01 -4.62", "Pt -0.62 -3.54 -4.63"]}, "run_times": ["r²SCAN relaxation in VASP (140 atoms): 4,048 s on 32 vCPUs (AMD EPYC).", "single points of a free atom or molecule in VASP, in several spin states (r²SCAN) (1 atoms): 139 s on 16 vCPUs (AMD EPYC).", "a leg of a r²SCAN trajectory in VASP (141 atoms): 10,315 s on 32 vCPUs (AMD EPYC).", "single points in VASP (r²SCAN, r²SCAN+rVV10, PBEsol, RPBE), 2 runs (140 to 141 atoms): 871 to 1,139 s each on 32 vCPUs (AMD EPYC, Intel Xeon).", "single points of a free atom or molecule in VASP, in several spin states (r²SCAN, r²SCAN+rVV10, PBEsol, RPBE) (1 atoms): 111 s on 16 vCPUs (AMD EPYC).", "r²SCAN single point in VASP, with Bader's charges by critic2 (140 atoms): 1,088 s on 32 vCPUs (Intel Xeon)."]}